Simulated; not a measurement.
{"formula": "C", "space_group": "Fd-3m", "property": "the electronic and static permittivities, Born charges and optical vibrations at Γ", "method": {"name": "the dielectric response, starting from the crystal as relaxed in PBE", "program": "our DFT code", "run_in": "PBE", "as_run": ["Our DFT code calculated the response to a field and the vibrations at Γ by perturbation theory in PBE, for the relaxed crystal."], "by_quantity": ["birefringence: PBE, of the electrons alone, at long wavelengths; in size", "refractive index: PBE, of the electrons alone, at long wavelengths"], "in_general": "Perturbation theory gives the electronic permittivity and, except in most magnets, the Born charges. Where it can't take the ground state's functional, another stands in. Harmonic vibrations give the ions' part. Against measurements, r²SCAN's electronic permittivity was typically 5% off (HSE06's 2%), at worst 31% high or 66% low, and the top frequency 3%. Across 120 crystals, r²SCAN's static permittivity was typically 4% off below 20, and 21% above. Our DFT code gives the electrons' response and force constants. A repeat uses VASP. Our own scripts take slopes where runs give only forces or Berry phases, impose symmetry and sum rules, find the modes, and apply Gonze and Lee's formulas."}, "notes": ["Our DFT code calculated the response to a field and the vibrations at Γ by perturbation theory in PBE, for the relaxed crystal.", "The Born charges are zero by symmetry."], "values": {"electronic_permittivity": 5.85, "static_permittivity": 5.9, "refractive_index": 2.419, "birefringence": 0, "lowest_optical_vibration_at_Γ_in_cm⁻¹": 1290, "highest_vibration_at_Γ_without_the_longitudinal_shift_in_cm⁻¹": 1290, "highest_vibration_at_Γ_with_the_longitudinal_shift_in_cm⁻¹": 1290}, "structure": {"origin_choice": 2, "cell": {"a": 3.572}, "sites": [["C", "8a", 0.125, 0.125, 0.125]], "relaxed_in": "PBE", "starting_structure": "a measured one from the Crystallography Open Database"}, "notes_on_the_results": {"notes": ["Electronic permittivity ε∞, with the ions held: 5.85. Well below the gap and above the vibrations, the mean gives a refractive index of 2.419.", "No vibration is polar, so the static permittivity is the same.", "Optical vibrations at Γ in cm⁻¹: 1290 (×3)."]}, "run_times": {"this_calculation": ["Our DFT code, PBE DFPT Γ-point phonons, permittivity and Born charges with their ground state (2 atoms, 9×9×9 k-mesh, 10×10×10 k-mesh for the field's response in a reduced basis): 4 s on 4 vCPUs (Intel Xeon)."]}}